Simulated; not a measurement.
{"reaction": "Ge2H6 → GeH3 + GeH3", "what": "Loss of GeH3 from digermane as a radical, in the gas", "ligands": {"GeH3": "germyl"}, "about": "Each species is calculated as one uncharged molecule in vacuum, in its lowest form found, whatever its form in a real solid, liquid or vapour. Molecules are chosen to fill series, and some have never been made.", "series": ["Loss of X from GeH3X as a radical, in the gas", "Loss of GeH3 from Ge(GeH3)Z3 as a radical, in the gas"], "method": {"program": "The DFT code, in Gaussian basis sets, with all electrons and scalar relativity (X2C).", "structures": "Shapes, conformers and spins were searched with the learned potential OrbMol-v2. The lowest few of each spin were then relaxed in PBE0-D3(BJ), which also gave the harmonic vibrations. That used x2c-TZVPPall on C and H, and the energies' basis on other atoms.", "energies": "Single points on those structures, each with a search for lower electronic states, in x2c-TZVPPall (quadruple zeta from K on) with added diffuse functions, and with no counterpoise correction. Open shells are unrestricted, and so is a singlet where that lowers it. Each species has the spin that is lowest in ωB97M-V, which is the main method. ωB97M(2) is a double hybrid.", "CCSD(T)": "On restricted Hartree–Fock orbitals, in x2c-TZVPPall, plus MP2's change on going to x2c-QZVPPall with added diffuse functions. Hf to Hg instead have cc-pwCVTZ-PP and cc-pwCVQZ-PP, with core potentials. The valence is correlated, with any shells just under it, and the rest is frozen. It isn't extrapolated to a complete basis.", "thermal_terms": "An ideal gas at 1 bar, of rigid rotors with PBE0-D3(BJ)'s unscaled harmonic vibrations. The entropy of modes under about 100 cm⁻¹ is damped by Grimme's formula. Only one conformer counts, so entropies and free energies of floppy molecules are rough. All the methods share these terms, and the spin–orbit shift.", "charges_and_bond_orders": "Intrinsic charges and spin populations come from the DFT code's own form of intrinsic atomic orbitals, and bond orders are Wiberg–Mayer indices in similar orbitals.", "spin_orbit_coupling": "Only degenerate radicals' first-order lowering is counted, from their PBE0 orbitals, or for a free atom from the DFT code's built-in PBE atom."}, "check_against_measurements": "On 36 measured main-group bond enthalpies (nearly all to H, halogens or alkyls, and none of them to Ga or In), ωB97M-V is off by a mean of 10 kJ/mol (3.1%), and passes the marks that were set beforehand. Its changes between like molecules are 18% off, and 40 of the 40 clear ones have the right sign. The other methods' mean errors are PBE0-D3(BJ) 4.7% on 39, r²SCAN-D4 5.4% on 39, ωB97M(2) 3.3%, CCSD(T) 3.3% on 38. Cases that the two ωB97M functionals were probably fitted to don't count for those.", "check_of_the_search": "Of 139 random reactions that were searched again, with 2.5 times the effort and other random starts, 0 of 263 species and 2 of 32 saddles came out over 4 kJ/mol lower. The largest fall in a barrier was 41 kJ/mol (13%). The reaction enthalpies moved by a mean of 0.1 kJ/mol (0.04%). That leaves out 1 whose repeat hadn't ended.", "products_less_reactants": {"enthalpy_at_298_K_kJ_per_mol": {"ωB97M-V": 282.0, "PBE0-D3(BJ)": 285.5, "r²SCAN-D4": 275.7, "ωB97M(2)": 293.4, "CCSD(T)": 293.6}, "agreement": "The 5 values agree on its sign. They span 18 kJ/mol, or 6% of ωB97M-V's.", "its_parts_kJ_per_mol": {"ωB97M-V electronic energy": 293.7, "spin–orbit shift": 0.0, "PBE0-D3(BJ) zero-point energy": -15.9, "heating to 298 K": 4.3}, "PBE0-D3(BJ)_entropy_at_298_K_J_per_mol_K": 161, "ωB97M-V_Gibbs_energy_at_1_bar_kJ_per_mol": {"298 K": 234, "500 K": 202, "700 K": 170}, "D3(BJ)_dispersion's_part_of_PBE0's_value_kJ_per_mol": 5.7}, "the_broken_bond_in_PBE0-D3(BJ)": {"ligand": "GeH3", "distances_Å": {"Ge–Ge": 2.407}, "bond_order": 1.0, "relaxed_force_constant_N_per_m": 157, "ligand's_intrinsic_charge_e": 0.0, "ligand's_Bader_charge_e": 0.0, "electronic_energy_to_part_the_unrelaxed_fragments_kJ_per_mol": 299, "their_relaxation_afterwards_kJ_per_mol": {"the rest": -1, "the ligand": -1}}, "ceilings_on_the_rate": {"method": "A rough ceiling, as no path was searched: the equilibrium constant, times the rate at which the two products would rejoin if every collision of hard spheres 5 Å across did so, and at most kT/h. A barrier to rejoining, a change of spin or the need to line up makes the real rate lower, perhaps by powers of ten. It's the forward rate alone, in the high-pressure limit, so a small molecule at a reactor's pressure can be far slower, and a surface far faster. The rates aren't checked against measurements, and an error of 10 kJ/mol changes one 8-fold at 300 °C. The methods share their entropies, whose error can be tenfold too, and isn't in the spread.", "200 °C": {"log10_of_the_rate_per_s": {"ωB97M-V": -13.2, "PBE0-D3(BJ)": -13.6, "r²SCAN-D4": -12.5, "ωB97M(2)": -14.5, "CCSD(T)": -14.5}, "spread_across_methods_in_powers_of_ten": 2.0, "in_ωB97M-V": {"set_by": "the products' parting", "ΔH_kJ_per_mol": 281, "log10_of_the_prefactor_of_exp(−ΔH/RT)_per_s": 17.8}}, "300 °C": {"log10_of_the_rate_per_s": {"ωB97M-V": -7.9, "PBE0-D3(BJ)": -8.2, "r²SCAN-D4": -7.3, "ωB97M(2)": -8.9, "CCSD(T)": -8.9}, "spread_across_methods_in_powers_of_ten": 1.6, "in_ωB97M-V": {"set_by": "the products' parting", "ΔH_kJ_per_mol": 280, "log10_of_the_prefactor_of_exp(−ΔH/RT)_per_s": 17.7}}, "400 °C": {"log10_of_the_rate_per_s": {"ωB97M-V": -4.1, "PBE0-D3(BJ)": -4.4, "r²SCAN-D4": -3.6, "ωB97M(2)": -5.0, "CCSD(T)": -5.0}, "spread_across_methods_in_powers_of_ten": 1.4, "in_ωB97M-V": {"set_by": "the products' parting", "ΔH_kJ_per_mol": 279, "log10_of_the_prefactor_of_exp(−ΔH/RT)_per_s": 17.5}}}, "species": [{"species": "Ge2H6", "name": "digermane", "formula": "H6Ge2", "spin": "singlet", "starts_relaxed": {"by the learned potential": 16, "by DFT, until clearly higher": 4}, "in_PBE0-D3(BJ)": {"bonds_to_the_centre": [{"ligand": "H", "count": 3, "distances_Å": {"Ge–H": 1.528}, "bond_order": 0.97, "relaxed_force_constant_N_per_m": 267, "ligand's_intrinsic_charge_e": -0.07}, {"ligand": "GeH3", "count": 1, "distances_Å": {"Ge–Ge": 2.407}, "bond_order": 1.0, "relaxed_force_constant_N_per_m": 157, "ligand's_intrinsic_charge_e": 0.0}], "angles_degrees": {"Ge–Ge–H": [110], "H–Ge–H": [109]}, "centre's_charge_e": {"intrinsic": 0.21, "Bader": 1.01}, "dipole_moment_D": 0.0, "highest_filled_level_eV": -8.16, "orbital_gap_eV": 7.85, "zero_point_energy_kJ_per_mol": 121.1, "entropy_at_298_K_J_per_mol_K": 299, "strongest_harmonic_infrared_bands_[cm⁻¹,km/mol]": [[359, 33], [755, 451], [893, 123], [2136, 152], [2154, 460]], "atoms_Å": "Ge 0.000 0.000 0.000; H 0.716 -0.755 -1.120; H -1.397 0.384 -0.487; H -0.142 -0.933 1.202; Ge 1.244 1.969 0.609; H 1.383 2.902 -0.593; H 2.642 1.585 1.092; H 0.530 2.723 1.731"}}, {"species": "GeH3", "name": "germanium trihydride", "formula": "H3Ge", "spin": "doublet", "⟨S²⟩_in_ωB97M-V": 0.751, "starts_relaxed": {"by the learned potential": 16, "by DFT, until clearly higher": 3}, "in_PBE0-D3(BJ)": {"bonds_to_the_centre": [{"ligand": "H", "count": 3, "distances_Å": {"Ge–H": 1.531}, "bond_order": 0.98, "relaxed_force_constant_N_per_m": 261, "ligand's_intrinsic_charge_e": -0.07}], "angles_degrees": {"H–Ge–H": [111]}, "centre's_charge_e": {"intrinsic": 0.21, "Bader": 0.98}, "centre's_intrinsic_spin_population": 0.97, "dipole_moment_D": 0.02, "highest_filled_level_eV": -6.28, "orbital_gap_eV": 3.5, "zero_point_energy_kJ_per_mol": 52.6, "entropy_at_298_K_J_per_mol_K": 230, "strongest_harmonic_infrared_bands_[cm⁻¹,km/mol]": [[697, 41], [858, 100], [2096, 14], [2142, 283]], "atoms_Å": "Ge 0.000 0.000 0.000; H -1.111 -0.764 -0.724; H 1.319 -0.076 -0.774; H -0.406 1.453 0.260"}}, {"species": "GeH3", "name": "germyl radical", "formula": "H3Ge", "smiles": "[GeH3]", "spin": "doublet", "⟨S²⟩_in_ωB97M-V": 0.751}], "run_times": ["search over shapes, conformers and spins, with the learned potential OrbMol-v2, 3 runs (4 to 8 atoms): 13 to 25 s each on 4 vCPUs (AMD EPYC, Intel Xeon).", "PBE0-D3(BJ) relaxations and vibrations, in the DFT code, 3 runs (4 to 8 atoms): 29 to 252 s each on 4 vCPUs (AMD EPYC).", "single points in four functionals, with PBE0's charges and bond orders, in the DFT code, 3 runs (4 to 8 atoms): 13 to 56 s each on 4 vCPUs (AMD EPYC).", "CCSD(T) in a triple-zeta basis, and MP2 in a quadruple-zeta one, in the DFT code (8 atoms): 24 s on 8 vCPUs (AMD EPYC).", "CCSD(T) in a triple-zeta basis, and MP2 in a quadruple-zeta one, in the DFT code, 2 runs (4 atoms): 5 to 16 s each on 4 vCPUs (AMD EPYC).", "PBE0-D3(BJ) single points of the two unrelaxed fragments, in the DFT code (4 atoms): 7 s on 4 vCPUs (AMD EPYC)."]}